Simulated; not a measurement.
{"formula": "AgCd2AlO4", "space_group": "I-42m", "property": "point defect", "of": {"defect": "Si on Al's site"}, "method": {"name": "r²SCAN supercell at one k-point, searched from several starting structures in PBEsol, relaxed in VASP, given its energies by single points in our DFT code, corrected for its size, and set against HSE06's band edges", "program": "VASP 6.6.1 for the supercells' structures, with our DFT code for their energies, our DFT code for the band edges and the permittivity, and pydefect 0.10.1 for the correction", "known_error": "Twenty donors' levels were 0.15 eV from measured ones on average, but the seven deeper than 0.1 eV were 0.4 off and the worst 1.4; formation energies were 0.5 eV off for Schottky and Frenkel pairs, nearly all in halides, and a like calculation of neutral oxygen vacancies was 0.8 eV off. All those tests but the oxygen vacancies' had VASP's energies for the supercells, and not our DFT code's. The cells weren't relaxed again in our DFT code, which would usually change the energies only slightly."}, "notes": ["Charges from +1 to −1 were calculated, in a supercell of 64 atoms whose images lie 10.2 Å apart. There, at one mean-value k-point, away from Γ, VASP relaxed nine defect structures with PBEsol, and then, with r²SCAN, the best at each charge that the defect held. A relaxation stops, often at its first step in the second functional, once it is predicted to gain under 4 meV more in the first or 8 meV in the second, and that gain is counted. One that runs out of steps may have up to 50 meV left. The size correction (after Kumagai and Oba) uses a static permittivity of 9.7 to 19.1 by axis.", "Only the nearest neighbours are listed, so longer bonds may be left out.", "The remaining notes are on the crystal's structure and ground state.", "r²SCAN puts Cu's and Ag's filled d levels too high, so such a compound's gap is typically 0.8 to 1.5 eV too narrow, and can close."], "caution": "Some of these results are doubtful; see the notes after them.", "values": {"host_band_gap_eV": 1.36, "stable_charges": [1, 0], "further_charges_may_be_stable": true, "transition_levels": [{"charges": "+1/0", "above_valence_band_eV": 1.34, "below_conduction_band_eV": 0.02, "kind": "shallow donor"}], "formation_energy_with_fermi_level_at_valence_band_top_eV": {"+1": -1.47, "0": -0.13}, "formation_energy_with_fermi_level_in_mid_gap_eV": -0.79, "growth_for_these_energies": {"chemical_potentials_from_elements_at_0_K_eV": {"Si": -7.65, "Al": -6.89}, "in_equilibrium_with": ["the phases into which the crystal would decompose, in its place", "elemental Ag", "solid CdO from the Materials Project", "solid AgAlO₂ from the Materials Project", "solid Al₂O₃ from the Materials Project", "solid Cd₂SiO₄ from the Materials Project"]}}, "structure": {"cell": {"a": 5.116, "c": 8.756}, "sites": [["Ag", "2a", 0, 0, 0], ["Cd", "4d", 0, 0.5, 0.25], ["Al", "2b", 0, 0, 0.5], ["O", "8i", 0.2011, 0.2011, 0.3854]], "relaxed_in": "r²SCAN", "starting_structure": "a calculated one from the Alexandria database"}, "ground_state": {"method": "r²SCAN", "program": "our DFT code", "energy_above_hull_meV_per_atom": 93, "magnetic_order": "none"}, "notes_on_the_results": {"notes": ["Its formation energy is below zero at every Fermi level, so either the crystal takes up this defect in bulk, or a competing phase that would limit it isn't listed.", "Aligned by the mean electrostatic potential, HSE06's valence-band top lies 0.81 eV below r²SCAN's, and its conduction-band bottom 0.30 eV above r²SCAN's, whose gap is 0.25 eV with the supercell's settings. Unless it is said below, a deep level stays put while those edges move, so its depth changes by that edge's shift.", "The formation energies and levels are from single points in our DFT code with r²SCAN, at the same k-point, on the structures that VASP relaxed: the perfect cell's and the defect's at a charge of +1. The elements' energies are our DFT code's too, as the chemical potentials are. The structures, the spins, the orbitals that decide which states count and the band masses are VASP's. So are r²SCAN's own gap and band edges above.", "The level (+1/0) is shallow: no deeper state of its electron was found by a search that began in PBEsol, and a hydrogen-like model with a calculated band mass of 0.24 free-electron masses binds it by roughly 0.022 eV.", "At a charge of +1, it has 4 O at 1.64 Å, where Al had 4 O at 1.77 Å.", "By these energies the crystal can't form from O₂ at 1000 K and 1 bar (−1.10 eV for O), so, of the growths that its competing phases allow, the one that needs the least of that gas is taken, whether or not it is the best. These energies put the crystal 93 meV per atom above its competing phases of other formulas, so it is taken as level with them, which narrows the chemical potentials' range or fixes them.", "At a charge of −1 the extra electrons spread widely from each of the search's usual starting structures that settled in PBEsol, whose conduction band lies too low. So three distorted starting structures were relaxed again at a k-point where that band lies 0.90 eV higher. None gave a settled structure with those electrons localised in the gap. A DX centre isn't ruled out.", "No growth is in equilibrium with so unstable a crystal. Its own atoms' chemical potentials are on average 0.09 eV higher than those that are used, and one element's may be many times that, which would shift the formation energies, but not the levels."]}, "run_times": {"this_property": ["Our DFT code, r²SCAN single point (8 atoms, 75 k-points): 6 s on 4 vCPUs (AMD EPYC).", "Our DFT code, HSE06 single point with band energies (8 atoms, 147 k-points, bands at 2 k-points): 8.9 min on 16 vCPUs (AMD EPYC).", "Our DFT code, r²SCAN single point with band energies (8 atoms, 6×6×6 k-mesh, bands at 4 k-points): 7 s on 4 vCPUs (AMD EPYC).", "Our DFT code, r²SCAN DFPT Γ-point phonons, permittivity and Born charges with their ground state (8 atoms, 300 k-points, 9×9×9 k-mesh for the density and further k-points of its own for the field's response): 67 s on 16 vCPUs (AMD EPYC).", "Our DFT code, r²SCAN DFPT Γ-point phonons with their ground state (8 atoms, 12×12×12 k-mesh): 79 s on 16 vCPUs (AMD EPYC).", "pydefect, finite-size charge corrections, 8 runs: 2 to 3 s each on 4 vCPUs (AMD EPYC), summing to 19 s.", "Our DFT code, r²SCAN single point, 2 runs (64 atoms, 1 k-point): 26 s (charged cell) and 65 s on 4 vCPUs (Intel Xeon).", "Its runs, timed or not, include those on the perfect crystal, and any on an element, but not those behind its hull of competing phases."]}}